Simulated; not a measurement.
{"formula": "Co3NiSb12", "space_group": "R-3", "property": "Bader charges", "method": {"name": "r²SCAN, with Bader's analysis of the density", "program": "our DFT code", "known_error": "In our tests on over 100 crystals, our DFT code's and VASP's mean charges of an element differed by 0.01 e in the median, and by about 0.3 e at most, in perchlorates, where our DFT code's match a calculation with all the electrons."}, "notes": ["A Bader charge is not an oxidation state: in a salt it's usually smaller, and in an alloy it also counts how the atoms share the space.", "Our own script averages the atoms' charges, and gives any maximum of the density on a bond between two like atoms of a non-metal or metalloid to those atoms.", "Electrons between the atoms, as in an electride, count as an atom's unless the density has a maximum there.", "The values leave out spin–orbit coupling.", "The remaining notes are on the crystal's structure and ground state.", "r²SCAN puts the magnetic metals Cr, Fe and Co too low in energy beside many of their compounds, so one that has been made can seem unstable, most of all where that element is among its competing phases."], "caution": "The crystal's structure or ground state is in some doubt; see the notes after the results.", "values": {"mean_charges_e": {"Co": -0.23, "Ni": -0.26, "Sb": 0.08}, "mean_basin_volumes_Å3": {"Co": 13.7, "Ni": 14.1, "Sb": 26.6}}, "structure": {"cell": {"a": 12.864, "c": 7.864}, "sites": [["Co", "9d", 0.5, 0, 0.5], ["Ni", "3b", 0, 0, 0.5], ["Sb", "18f", 0.0057, 0.1723, 0.328], ["Sb", "18f", 0.0583, 0.6086, 0.783]], "relaxed_in": "r²SCAN", "starting_structure": "a calculated one from the Materials Project"}, "ground_state": {"method": "r²SCAN", "program": "our DFT code", "energy_above_hull_meV_per_atom": 11, "magnetic_order": "ferromagnetic", "kind_of_order_is_decided_in_this_method": false}, "notes_on_the_results": {"notes": ["The remaining notes are on the crystal's structure and ground state.", "The magnetic order is undecided, since the lowest states are too close to rank with confidence. DFT often gives a metal weak moments that the real one lacks, so this one's may not be real."]}, "run_times": {"this_property": ["Our DFT code, r²SCAN single point with Bader charges (16 atoms, 256 k-points, spin-polarised): 89 s on 16 vCPUs (AMD EPYC)."]}}